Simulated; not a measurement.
{"formula": "SrHg2O2Cl2", "space_group": "P2_1/c", "property": "point defect", "of": {"defect": "Hg on Sr's site"}, "method": {"name": "DD-RSH-CAM supercell at one k-point, with the atoms held where r²SCAN left them after a search in PBEsol, and corrected for its size", "program": "VASP 6.6.1, with our DFT code for the band gap and the permittivities, and pydefect 0.10.1 for the correction"}, "notes": ["Charges from +2 to −2 were calculated, in a supercell of 56 atoms whose images lie 10.9 Å apart. There, at one mean-value k-point, away from Γ, VASP relaxed 18 defect structures with PBEsol, and then, with r²SCAN, the best at each charge that the defect held. A relaxation stops, often at its first step in the second functional, once it is predicted to gain under 4 meV more in the first or 8 meV in the second, and that gain is counted. One that runs out of steps may have up to 50 meV left. The size correction (after Kumagai and Oba) uses a static permittivity of 9.7 to 10.9 by axis.", "An electron that might trap itself beside it wasn't sought. This Hg has no valence electron left to give once the defect's charge is 0, so at +2 the further holes are on the host's atoms. Only the nearest neighbours are listed, so longer bonds may be left out.", "The remaining notes are on the crystal's structure and ground state.", "The gap in r²SCAN is typically 20 to 30% too narrow, by our tests."], "caution": "Some of these results are doubtful; see the notes after them.", "structure": {"cell": {"a": 8.297, "b": 7.103, "c": 11.597, "beta": 122.32}, "sites": [["Sr", "4e", 0.1523, 0.1236, 0.3752], ["Hg", "4e", 0.233, 0.5629, 0.6051], ["Hg", "4e", 0.397, 0.6696, 0.3658], ["O", "4e", 0.1522, 0.6827, 0.7288], ["O", "4e", 0.3266, 0.0767, 0.9972], ["Cl", "4e", 0.0924, 0.1777, 0.6273], ["Cl", "4e", 0.4572, 0.6024, 0.1137]], "relaxed_in": "r²SCAN", "starting_structure": "a calculated one from the Materials Project"}, "values": {"host_band_gap_eV": 4.27, "stable_charges": [2, 0], "further_charges_may_be_stable": true, "transition_levels": [{"charges": "+2/0", "above_valence_band_eV": 1.09, "below_conduction_band_eV": 3.18}]}, "ground_state": {"method": "r²SCAN", "program": "our DFT code", "energy_above_hull_meV_per_atom": 0, "magnetic_order": "none"}, "notes_on_the_results": {"notes": ["VASP then ran DD-RSH-CAM on five of the defect's structures and on the perfect cell, with the atoms held. Those are the states that were stable in r²SCAN or might become so, and the hybrid hasn't tested any other charge. The valence-band top is the perfect cell's highest level, moved by r²SCAN's step from its k-point to the true top, and the gap of 4.3 eV is DD-RSH-CAM's by our DFT code. These values leave out spin–orbit coupling, which narrows the ground state's gap by 0.03 eV. DD-RSH-CAM's share of exact exchange falls from 100% at short range to 25% at long range, which is the inverse of the crystal's electronic permittivity, and is half way between at 0.4 Å.", "A charge of −1 or −2 isn't counted, since its last carriers may belong to the host, and stay near the defect only in so small a cell. But it may be a real state of the defect.", "As the Fermi level rises through the gap, the defect's charge seems to go from +2 to 0, then −1, then −2. (+2/0) lies 1.09 eV above the valence-band top and 3.18 eV below the conduction-band bottom. It takes more than one electron at once (negative U), and there the charge +1 lies 0.12 eV higher. (0/−1) isn't settled, and came out 4.09 eV above the valence-band top and 0.18 eV below the conduction-band bottom. (−1/−2) isn't settled, and came out 4.24 eV above the valence-band top and 0.03 eV below the conduction-band bottom.", "Counting from the valence-band top, the study from r²SCAN's energies, in HSE06's gap of 3.1 eV, has (+1/0) at 0.56 eV. That puts (+1/0) 2.52 eV below HSE06's conduction-band bottom. That study's energy at a charge of +1 isn't plain r²SCAN's, whose self-interaction tends to spread a carrier. The trapped hole's energy is taken from its orbital, as calculated in the same structure without that carrier.", "At a charge of 0, it has 3 O at 2.37 to 3.00 Å and 4 Cl at 2.70 to 3.14 Å, where Sr had 3 O at 2.54 to 2.76 Å and 5 Cl at 2.94 to 3.24 Å (of which 1 Cl is now 3.60 Å away). At a charge of −1, with one unpaired electron and 36% of the atoms' spin on one Hg, it has 3 O at 2.41 to 2.68 Å and 4 Cl at 2.78 to 3.34 Å, where Sr had 3 O at 2.54 to 2.76 Å and 5 Cl at 2.94 to 3.24 Å (of which 1 Cl is now 3.50 Å away). At a charge of −2, it has 3 O at 2.44 to 2.76 Å and 4 Cl at 2.93 to 3.40 Å, where Sr had 3 O at 2.54 to 2.76 Å and 5 Cl at 2.94 to 3.24 Å (of which 1 Cl is now 3.44 Å away). At a charge of +2, it has 2 O at 2.23 to 2.68 Å and 3 Cl at 2.47 to 3.18 Å, where Sr had 3 O at 2.54 to 2.76 Å and 5 Cl at 2.94 to 3.24 Å (of which 1 O is now 3.37 Å away and 2 Cl are now 3.59 to 3.68 Å away), and 2 O atoms have moved 0.9 Å off their sites, and two O have formed a bond of 1.51 Å.", "At a charge of +2, DD-RSH-CAM leaves a force of 1.7 eV/Å, net of any in the perfect cell, on an atom, so that state might gain up to some tenths of an eV by relaxing. With self-interaction taken out, the study in r²SCAN traps a hole 0.56 eV from the valence-band top, at a charge of +1. Methods can differ by half an eV or more on such a carrier, even on one structure.", "That near the conduction-band bottom, and at so high a charge, (−1/−2) may not lie in the gap at all, given the error of the correction for the cell's size.", "In the study in r²SCAN, the last hole at a charge of +2 is bound hardly more deeply, if at all, than one that traps itself in the perfect crystal, which gains 0.36 eV with its self-interaction avoided. So it may belong or pass to the host, and that charge may not be stable. In our tests on nine oxides of Zn, Cd or main-group metals, DD-RSH-CAM's gap was always wider than the measured one, by 0.7 eV on average. So this gap may be too wide, and levels may lie nearer one edge or both than is given."], "on_the_method": {"known_error": "This sort of defect wasn't checked systematically, but donors' levels deeper than 0.1 eV were 0.4 eV from measured ones on average, and anion vacancies' 0.2 eV."}}, "run_times": {"this_property": ["Our DFT code, r²SCAN DFPT permittivity and Born charges with their ground state (28 atoms, 36 k-points, further k-points of its own for the field's response): 58 s on 16 vCPUs (AMD EPYC 9R45).", "Our DFT code, RPA@r²SCAN dielectric matrix at one q-point with its ground state (28 atoms, 2 k-points, 2,409 empty bands, 100 eV screening cutoff): 2.4 min on 16 vCPUs (AMD EPYC).", "Our DFT code, DD-RSH-CAM single point (28 atoms, 18 k-points): 2.5 min on 32 vCPUs (Intel Xeon).", "Our DFT code, DD-RSH-CAM's screened stand-in single point with band energies (28 atoms, 18 k-points, bands at 1 k-point): 2.3 min on 32 vCPUs (AMD EPYC).", "Our DFT code, r²SCAN single point (28 atoms, 18 k-points): 21 s on 4 vCPUs (Intel Xeon).", "Our DFT code, HSE06 single point with band energies (28 atoms, 18 k-points, bands at 1 k-point): 3.6 min on 32 vCPUs (Intel Xeon).", "Our DFT code, r²SCAN single point with band energies (28 atoms, 36 k-points, bands at 4 k-points): 13 s on 16 vCPUs (AMD EPYC).", "Our DFT code, r²SCAN DFPT Γ-point phonons, permittivity and Born charges with their ground state (28 atoms, 36 k-points, further k-points of its own for the field's response): 4.4 min on 16 vCPUs (Intel Xeon).", "pydefect, finite-size charge corrections, 30 runs: 2 to 5 s each on 4 vCPUs, summing to 77 s.", "Its runs, timed or not, include those on the perfect crystal, and the semilocal search for the defect's structures."]}}